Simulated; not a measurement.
{"step": "Ti(N(CH3)2)2(Cp)* → Ti(N(CH3)2)2* + (Cp)*", "abbreviations": {"Cp": "cyclopentadienyl, C5H5"}, "face": "C54-TiSi₂(111)", "about": "Part of a network of reactions for the thermal atomic layer deposition of TiSi2 on itself. The slab was cut from the crystal at rev-vdW-DF2's lattice (a = 4.805, b = 8.267, c = 8.541 Å), and is 6.9 Å thick, with its lowest 42% of atoms held and Si outermost. In rev-vdW-DF2 it had the lowest surface energy of 26 endings of 9 low-index faces that aren't polar, each in its smallest cell, at chemical potentials midway between those of the film's equilibria with its two neighbouring solids. In rev-vdW-DF2's tests of this slab with Cl, CO and an adatom, a finer k-mesh than the energies' moved an energy of adsorption by up to 0.01 eV (1.1%), a wider cell (where the site was the same) by 0.006 eV (0.5%), and more held layers by 0.04 eV (3.5%), where the percentages are of those energies' mean size. The film is taken to be this form of the crystal, though it may grow in another, or be amorphous.", "method": "Plane-wave PAW DFT in our DFT code. rev-vdW-DF2 made the structures and vibrations, from starts that learned potentials proposed, and r²SCAN+rVV10, optB88-vdW and RPBE are single points on those structures. optB88-vdW is close kin to rev-vdW-DF2, so their agreement shows little, and RPBE has no dispersion, so it binds large fragments too weakly. A star marks what is adsorbed. Each fragment is alone in its cell on a clean face, where a film that grows is crowded and rough. Energies are electronic, with no zero-point energy unless they say so. The slab is Ti32Si64, with its lowest 40 atoms held, in a cell of 1.82 nm² by 25 Å, with a dipole correction. Its k-mesh is 2×2 shifted for structures and 2×2 shifted for energies, which are extrapolated from a Gaussian smearing of 0.2 eV. Each energy had a search for lower electronic states. rev-vdW-DF2's also tested for a magnet, and the other methods have spin only where it found one. Wavenumbers are with the slab held still, so by the reduced mass the stretch of a bond to one of its atoms is too low, by up to about half where that atom is much the lighter. Reactants and products are each at their lowest found, and apart, from runs that aren't among those timed here. Atoms count as bonded within 1.22 times the sum of their covalent radii plus 0.1 Å, and hollows of different stacking aren't told apart.", "search": "The learned potential PET-MAD began 32 scans, and refined the lowest, which it also tried at 24 other places. Another learned potential climbed from 32 copies of the lowest tops. DFT tried 2 of the lowest paths, and a lower one may exist. Moves between sites and conformers are taken to be faster than the step. One calculator jumped between all these structures, which is the likely cause of any warning on its trajectory's energy.", "known_errors": ["Against 15 barriers of small molecules on Ru, Rh, Ir and NiAl, derived from measurements (three are those of functionals that match molecular beams, one of them RPBE), the mean absolute error was 0.41 eV (46% of the mean size) in rev-vdW-DF2, 0.50 (55%) in r²SCAN+rVV10, 0.35 (39%) in optB88-vdW and 0.16 (18%) in RPBE. On average rev-vdW-DF2 put the 7 from the gas 0.56 eV (77%) too low, the 5 splittings on the surface 0.29 eV (31%) too low and the 3 recombinations 0.28 eV (22%) too high. In rev-vdW-DF2, 29 differences between them of over 0.2 eV (0.87 on average) were 58% off, and 86% had the right sign. So rev-vdW-DF2 missed our pass mark (0.2 eV and 25%, with differences under 50% off and 85% right in sign). RPBE met it. Trends between faces are barely tested. No measured case had a halogen, a precursor or a large ligand, or was on Mo or a silicide.", "In all 26 whole reactions that were checked against tabulated enthalpies (of metal halides, carbonyls and RuO₄), all four methods put the way from the gaseous precursor to the film too far uphill, by a mean 1.6 to 1.9 eV a molecule (47% to 57% of the mean size). Their spread doesn't show this error, and how it's shared among the steps is unknown.", "A random 162 steps were searched again on PET-MAD alone, about three times as hard and from another seed. In rev-vdW-DF2 its top was over 0.1 eV lower (about 14% of a typical barrier) in 24, and that much higher in 11. Only 10 of the lower ones were converged saddles that lead to the products, and those were at most 0.5 eV lower.", "As a test of the program alone, VASP made r²SCAN+rVV10 single points on the same structures for 1099 steps of smaller fragments without spin. Its barriers differed from our DFT code's by a mean 0.004 eV (0.6% of their mean size), and by at most 0.03."], "outcome": "The top is a saddle that was converged on DFT's forces, with a negative curvature along its mode. DFT relaxations from its two sides gave the structures before and after it. Those could stop at 0.05 eV/Å, so either may be a shelf and no true minimum. It's the highest point of a path of several stages, not all of which DFT followed.", "top_above_the_reactants_eV": {"rev-vdW-DF2": 1.26, "r²SCAN+rVV10": 1.4, "optB88-vdW": 1.27, "RPBE": 1.11, "range": "0.29 eV, 23% of their mean size (0.14 eV without RPBE)"}, "reaction_energy_eV": {"rev-vdW-DF2": 0.42, "r²SCAN+rVV10": 0.54, "optB88-vdW": 0.39, "RPBE": -0.08, "range": "0.62 eV, 173% of their mean size (0.15 eV without RPBE)", "signs": "differ, but only by RPBE's"}, "rates": {"about": "By transition-state theory, at kT/h over the highest in free energy of the top and the two sides, with no tunnelling, diffusion or count of equivalent paths. Where two fragments meet, a constant is per site, and is to be multiplied by both coverages. The adsorbate's atoms vibrate harmonically on a rigid slab, with imaginary modes and those under 50 cm⁻¹ raised to that, which understates the entropy of what is loosely bound.", "°C": [200, 300, 400], "forward": {"rev-vdW-DF2_zero_point_change_to_the_top_eV": -0.1, "rev-vdW-DF2_prefactor_over_the_top_at_300_°C_per_s": "4.6e+13", "log10_rate_constant_per_s": {"rev-vdW-DF2": [1.2, 3.5, 5.1], "r²SCAN+rVV10": [-0.3, 2.2, 4.0], "optB88-vdW": [1.1, 3.4, 5.0], "RPBE": [2.8, 4.8, 6.2], "range": [3.1, 2.6, 2.2], "range_without_RPBE": [1.5, 1.3, 1.1]}}, "backward": {"rev-vdW-DF2_zero_point_change_to_the_top_eV": -0.04, "rev-vdW-DF2_prefactor_over_the_top_at_300_°C_per_s": "2.4e+12", "log10_rate_constant_per_s": {"rev-vdW-DF2": [3.8, 5.3, 6.3], "r²SCAN+rVV10": [3.5, 5.1, 6.2], "optB88-vdW": [3.4, 4.9, 6.1], "RPBE": [0.1, 2.3, 3.8], "range": [3.7, 3.0, 2.5], "range_without_RPBE": [0.4, 0.4, 0.2]}}}, "in_rev-vdW-DF2": {"apart": {"Ti(N(CH3)2)2(Cp)*": "Ti to 3 Si and 1 Ti; N to 1 Si (×2)", "Ti(N(CH3)2)2*": "Ti to 4 Si and 2 Ti; N to 1 Si (×2)", "(Cp)*": "C to 1 Ti (×5)"}, "along_the_path": {"before": {"eV_against_the_top_on_the_structures_mesh": -0.29, "parting_Ti1–C20_Å": 2.47, "bonded": "Ti to 4 Si and 1 Ti; N to 1 Si (×2); C to 1 Si"}, "top": {"eV_against_the_top_on_the_structures_mesh": 0.0, "parting_Ti1–C20_Å": 2.85, "bonded": "Ti to 4 Si and 1 Ti; N to 1 Si; C to 1 Si"}, "after": {"eV_against_the_top_on_the_structures_mesh": -0.06, "parting_Ti1–C20_Å": 3.38, "bonded": "Ti to 4 Si and 2 Ti; N to 1 Si; C to 1 Si"}}, "at_the_top": {"bonds_to_the_slab_Å": {"Ti1–Si(s)": [2.57, 2.68, 2.73, 2.88], "Ti1–Ti(s)": [2.82], "N15–Si(s)": [1.94], "C28–Si(s)": [2.14]}, "own_bonds_Å": {"Ti1–N6": 2.02, "C2–N6": 1.46, "N6–C7": 1.46, "Ti1–N15": 2.19, "C11–N15": 1.48, "N15–C16": 1.48, "C20–C22": 1.4, "C22–C24": 1.42, "C24–C26": 1.4, "C20–C28": 1.46, "C26–C28": 1.45}, "bader_charge_e": -0.27, "bader_charges_e": {"Ti1": 1.42, "C2": 0.32, "N6": -1.11, "C7": 0.29, "C11": 0.31, "N15": -1.34, "C16": 0.29, "C20": -0.15, "C22": -0.04, "C24": -0.05, "C26": -0.08, "C28": -0.37}, "work_function_eV": {"clean": 4.68, "with_it": 3.88}, "d_band_centre_of_the_bonded_atoms_when_clean_eV": 1.04, "largest_move_of_a_slab_atom_Å": 0.52, "wavenumbers_cm-1": "57i 63 72 79 85 94 102 126 145 153 171 178 180 207 211 232 241 254 274 289 312 319 343 365 430 492 517 572 579 698 734 793 810 811 845 882 894 909 967 996 1004 1017 1048 1052 1055 1068 1094 1099 1103 1111 1122 1193 1207 1233 1307 1356 1375 1378 1396 1399 1405 1409 1417 1425 1426 1434 1439 1450 1457 1458 2863 2875 2877 2891 2908 2917 2937 2954 3004 3009 3016 3063 3074 3075 3121 3135 3152", "structure_Å": "Ti1 0.00 0.00 1.00; C2 -0.39 2.51 3.00; H3 -1.11 3.35 2.89; H4 0.59 2.86 2.66; H5 -0.33 2.27 4.08; N6 -0.85 1.35 2.24; C7 -2.26 1.12 2.57; H8 -2.66 0.26 2.02; H9 -2.87 2.01 2.30; H10 -2.37 0.95 3.66; C11 2.58 1.29 2.52; H12 2.16 1.31 3.54; H13 2.34 2.23 2.01; H14 3.68 1.22 2.59; N15 2.05 0.14 1.76; C16 2.52 -1.08 2.45; H17 2.23 -1.98 1.89; H18 2.10 -1.12 3.47; H19 3.63 -1.07 2.54; C20 -0.72 -2.04 2.85; H21 -0.14 -1.21 3.24; C22 -2.10 -2.21 2.99; H23 -2.80 -1.46 3.35; C24 -2.45 -3.52 2.59; H25 -3.46 -3.94 2.61; C26 -1.29 -4.20 2.22; H27 -1.21 -5.25 1.94; C28 -0.17 -3.29 2.32; H29 0.84 -3.63 2.52; Ti(s) 0.17 0.06 -1.81; Si(s) 2.41 0.31 -0.13; Si(s) -1.84 -1.34 -0.51; Si(s) -0.04 -2.78 0.25; Si(s) -0.60 2.30 0.01"}}, "notes": ["Whatever has over nine atoms other than H is in a wider cell than the rest. Each energy is taken against its own cell's clean slab."], "notes_on_the_results": {"doubts": ["(Cp)* moves an atom of the slab by 1.39 Å, so it doesn't simply lie on the face as that was cut."]}, "run_times": ["a search for a fragment's poses with the learned potential PET-MAD (125 atoms): 1,632 s on 16 vCPUs (AMD EPYC).", "a search for a step's saddles with the learned potential PET-MAD (125 atoms): 2,640 s on 16 vCPUs (AMD EPYC).", "rev-vdW-DF2 search for a saddle and its ends in our DFT code, with the learned potential PET-MAD choosing the steps (125 atoms): 1,484 s on 16 vCPUs (AMD EPYC).", "rev-vdW-DF2 relaxation of a slab in our DFT code (96 atoms): 48 s on 16 vCPUs (AMD EPYC).", "rev-vdW-DF2 single point on a slab in our DFT code, with a search for lower electronic states, 3 runs (96 to 125 atoms): 31 to 215 s each on 16 vCPUs (AMD EPYC).", "r²SCAN+rVV10 single point on a slab in our DFT code, with a search for lower electronic states, 2 runs (96 to 125 atoms): 105 to 117 s each on 16 vCPUs (AMD EPYC).", "optB88-vdW single point on a slab in our DFT code, with a search for lower electronic states, 2 runs (96 to 125 atoms): 30 to 59 s each on 16 vCPUs (AMD EPYC, Intel Xeon).", "RPBE single point on a slab in our DFT code, with a search for lower electronic states, 2 runs (96 to 125 atoms): 22 to 25 s each on 16 vCPUs (AMD EPYC).", "searches for saddles and their ends with a learned potential, and not DFT (125 atoms): 18 s on one shared H100.", "rev-vdW-DF2 force constants of an adsorbate by finite differences in our DFT code, 5 runs (125 atoms): 562 to 1,355 s each on 16 vCPUs (AMD EPYC, Intel Xeon)."]}